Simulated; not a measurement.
{"formula": "MgIn2Po4", "space_group": "I-42m", "property": "orbital make-up of the electronic states", "method": {"name": "r²SCAN+rVV10, with Löwdin's projections of the states", "program": "our DFT code", "known_error": "In our tests on 61 crystals, our DFT code and VASP agreed within 0.05 eV on a centre and 1 point on a share nine times in ten, but another choice of orbitals often changes a share by 10 to 60% of itself, and typically moves a centre by 0.1 eV, or by 0.3 for an early metal's d and 0.7 for a metal's p."}, "notes": ["Our DFT code projects the states on free atoms' orbitals, made orthogonal by Löwdin's method, and our own script averages over energy, so counts and shares are approximate.", "A shell's centre is the mean energy of the middle 80% of its filled states, over all its element's atoms, and its marks are the means around their 10% and 90% points. Its count includes its share of the bonds, so a formally empty shell has one too.", "Energies are from the valence-band top, and states are counted down to −17 eV. A shell may have gaps between its marks, so its centre is a mean and needn't be a level. Weight in a distant band can pull a mark far out, and the centre too.", "The shares of the highest filled and the lowest empty state are means over any states that are degenerate with them. Those within 0.3 eV can differ, since a flatter band nearby can outweigh that state.", "The rest of the states lies in shells that aren't named, such as most elements' outer s, or in no orbital, as between the atoms. Most metals' empty p shells aren't projected on, so their neighbours' counts and shares take in part of that weight.", "These states are calculated without spin–orbit coupling, which would split In 5p and Po 6p, and could mix or swap the make-up of the band edges.", "The remaining notes are on the crystal's structure and ground state.", "Nearly all the compounds of Po from which the hull is built are copies of like elements' compounds, so a missing competing phase is likelier than usual.", "Without spin–orbit coupling, the gap in r²SCAN+rVV10 of a compound of Pb, Bi or Po can be far wider than the real one, as it is in PbTe and Bi₂Te₃.", "With spin–orbit coupling a gap in r²SCAN+rVV10 is usually too narrow, so it needn't be nearer the real one than the gap without."], "caution": "Some of these results are doubtful; see the notes after them.", "structure": {"cell": {"a": 6.422, "c": 12.789}, "sites": [["Mg", "2a", 0, 0, 0], ["In", "4d", 0, 0.5, 0.25], ["Po", "8i", 0.2214, 0.2214, 0.3905]], "relaxed_in": "r²SCAN+rVV10", "starting_structure": "a calculated one, made by putting other elements into a structure from the Materials Project or the Crystallography Open Database, with its cell estimated from like compounds, by learned potentials and a fit to DFT's volumes"}, "values": {"filled_shells": {"In 5s": {"electrons_per_atom": 1.2, "centre_eV": -5.4, "lower_mark_eV": -9.4, "upper_mark_eV": -4.0}, "In 5p": {"electrons_per_atom": 1.7, "centre_eV": -3.81, "lower_mark_eV": -12.5, "upper_mark_eV": -1.1}, "Po 6p": {"electrons_per_atom": 4.5, "centre_eV": -2.02, "lower_mark_eV": -4.5, "upper_mark_eV": -0.6}}, "shares_within_0.3_eV_of_the_valence_band_top_percent": {"Po 6p": 91, "In 5p": 5, "the rest": 4}, "shares_within_0.3_eV_of_the_conduction_band_bottom_percent": {"Po 6p": 46, "In 5s": 35, "In 5p": 3, "the rest": 16}, "shares_of_the_highest_filled_state_percent": {"Po 6p": 95, "In 5p": 2, "the rest": 3}, "shares_of_the_lowest_empty_state_percent": {"Po 6p": 41, "In 5s": 40, "the rest": 19}}, "ground_state": {"method": "r²SCAN+rVV10", "program": "our DFT code", "energy_above_hull_meV_per_atom": 0, "magnetic_order": "none"}, "notes_on_the_results": {"notes": ["At the conduction-band bottom the band is so light that few k-points lie near it, so the shares within 0.3 eV of it may be off by 10 points."]}, "run_times": {"this_property": ["Our DFT code, r²SCAN+rVV10 single point with density of states (7 atoms, 5×5×5 k-mesh, 10×10×10 k-mesh for the density of states): 35 s on 16 vCPUs (Intel Xeon)."]}}